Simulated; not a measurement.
{"formula": "Ac4AuI5", "space_group": "C2/m", "property": "plasma frequency and Fermi velocity", "method": {"name": "r²SCAN+rVV10", "program": "The DFT code and BoltzTraP2 26.3.1", "known_error": "In our tests on 28 metals, its plasma frequencies missed the measured ones by 13% in the median and were mostly too high, most of all in the magnets Fe and FeSn, at 1.7 and 2.6 times the measured."}, "notes": ["BoltzTraP2 interpolated the bands from 2871 irreducible k-points. The sums over the Fermi surface are at 300 K, without spin–orbit coupling. The plasma frequency is Drude's, unscreened. All electrons are taken to have one mean free path λ, which isn't calculated. Correlations that make electrons heavier are left out."], "values": {"plasma_frequency_eV": 1.09, "rms_fermi_velocity_1e5_m_per_s": 2.34, "resistivity_times_mean_free_path_1e-16_ohm_m2": 104, "lowest_plasma_frequency_eV": 0.66, "highest_plasma_frequency_eV": 1.36, "resistivity_times_mean_free_path_along_best_axis_1e-16_ohm_m2": 67.2, "resistivity_times_mean_free_path_along_worst_axis_1e-16_ohm_m2": 249}, "structure": {"cell": {"a": 20.472, "b": 4.472, "c": 9.542, "beta": 104.07}, "sites": [["Au", "2a", 0, 0, 0], ["Ac", "4i", 0.1562, 0, 0.0774], ["Ac", "4i", 0.496, 0, 0.7783], ["I", "2c", 0, 0, 0.5], ["I", "4i", 0.3297, 0, 0.1907], ["I", "4i", 0.3251, 0, 0.6471]], "relaxed_in": "r²SCAN+rVV10", "starting_structure": "a calculated one from the Alexandria database"}, "ground_state": {"method": "r²SCAN+rVV10", "program": "dft", "energy_above_hull_meV_per_atom": 24, "magnetic_order": "none"}, "notes_on_the_results": {"notes": ["The plasma frequency is 1.36 eV at 3° from a, 1.11 along b and 0.66 at 3° from the normal to the ab plane, with a root mean square of 1.09. On their own k-mesh, these sums have 0.35 states per eV and atom at the Fermi level.", "The resistivity times λ is 67.2 × 10⁻¹⁶ Ω m² at 2° from a, 101 along b and 249 at 2° from the normal to the ab plane, with a harmonic mean of 104."]}, "run_times": {"this_property": ["r²SCAN+rVV10 single point with band energies, 10 runs (10 atoms, 108 k-points): from 41 s (bands at 60 k-points) to 6.1 min (bands at 1,435 k-points) on 16 vCPUs, summing to 24 min.", "BoltzTraP2, band interpolation and Boltzmann transport, 5 runs (10 atoms, 4 bands): from 1 s (60 irreducible k-points) to 40 s (2,871 irreducible k-points) on 4 vCPUs (AMD EPYC), summing to 48 s.", "Together these used 6.5 vCPU-hours."]}}